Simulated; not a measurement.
{"formula": "MgAu2Al", "space_group": "P4/mmm", "property": "electric field gradients and quadrupole couplings", "method": {"name": "r²SCAN", "program": "dft", "known_error": "These runs use's own PAW data, which differ from the ground state's."}, "notes": ["The gradients are for atoms at rest. Vzz is the tensor's principal value of largest size. A coupling is the size of eQVzz/h, for the isotope's tabulated quadrupole moment Q (Stone, IAEA, INDC(NDS)-0833, 2021).", "Spin–orbit coupling is left out, which can move the gradients at and beside Au. In our tests it moved some heavy elements' by next to nothing, and Bi's in Bi₂Se₃ by over half."], "caution": "Some of these results are doubtful; see the notes after them.", "structure": {"cell": {"a": 4.501, "c": 3.283}, "sites": [["Mg", "1a", 0, 0, 0], ["Au", "2e", 0, 0.5, 0.5], ["Al", "1c", 0.5, 0.5, 0]], "relaxed_in": "r²SCAN", "starting_structure": "a calculated one from the Alexandria database"}, "values": {"sites": {"Mg": {"Vzz_1e21_V_per_m2": -0.43, "asymmetry": 0.0, "isotope": "25Mg", "quadrupole_coupling_size_MHz": 2.06, "highest_NQR_line_MHz": 0.617}, "Au": {"Vzz_1e21_V_per_m2": -4.52, "asymmetry": 0.08, "Vzz_axis": "at right angles to c", "isotope": "197Au", "quadrupole_coupling_size_MHz": 59.8, "highest_NQR_line_MHz": 29.9}, "Al": {"Vzz_1e21_V_per_m2": 0.92, "asymmetry": 0.0, "isotope": "27Al", "quadrupole_coupling_size_MHz": 3.24, "highest_NQR_line_MHz": 0.973}}}, "ground_state": {"method": "r²SCAN", "program": "dft", "energy_above_hull_meV_per_atom": 57, "magnetic_order": "none"}, "notes_on_the_results": {"notes": ["Among the atoms of Au, Vzz lies along 2 different directions.", "By Löwdin's projections in the DFT code, Au's d orbitals hold 9.71 electrons, and dxy + dx²−y² − (dxz + dyz)/2 − dz² is +0.06, with z along the axis of Vzz. These counts move charge from anions to cations, so they compare only between sites with like neighbours, and to about 0.03 electron. A positive imbalance makes Vzz more positive, but uneven p orbitals, which aren't counted, often outweigh it.", "The gradient at Au is less sure than the known error says. Those of linear gold(I) were 11 to 38% too small, and those of square-planar gold(III) up to 1.9 mm/s off, most of all where the measured one is near zero.", "At Mg and Al, a coarser mesh of k-points may change the gradient by up to a quarter, or by 0.04 × 10²¹ V/m² where it is small.", "The remaining notes are on the crystal's structure and ground state.", "The crystal lies 57 meV per atom above another structure of this formula, one built by analogy with a form of MgAu₂Ga, in space group P6_3/mmc."]}, "run_times": {"this_property": ["r²SCAN single point with electric field gradients (4 atoms, 14,904 k-points): 65 s on 4 vCPUs (Intel Xeon).", "r²SCAN single point with electric field gradients on a coarser k-mesh as a check (4 atoms, 5,746 k-points): 42 s on 4 vCPUs (Intel Xeon).", "r²SCAN single point (4 atoms, 3,146 k-points): 19 s on 4 vCPUs (AMD EPYC).", "Together these used 8.4 vCPU-minutes."]}}